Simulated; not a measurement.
{"formula": "Ag5SF2", "space_group": "Cm", "property": "orbital make-up of the electronic states", "method": {"name": "r²SCAN, with Löwdin's projections of the states", "program": "our DFT code", "known_error": "In our tests on 61 crystals, our DFT code and VASP agreed within 0.05 eV on a centre and 1 point on a share nine times in ten, but another choice of orbitals often changes a share by 10 to 60% of itself, and typically moves a centre by 0.1 eV, or by 0.3 for an early metal's d and 0.7 for a metal's p."}, "notes": ["Our DFT code projects the states on free atoms' orbitals, made orthogonal by Löwdin's method, and our own script averages over energy, so counts and shares are approximate.", "A shell's centre is the mean energy of the middle 80% of its filled states, over all its element's atoms, and its marks are the means around their 10% and 90% points. Its count includes its share of the bonds, so a formally empty shell has one too.", "What a shell has below the lowest energy that is counted, as in the 2s bands of N, O and F, is left out, so its count can be short.", "Energies are from the Fermi level, and states are counted down to −12 eV. A shell may have gaps between its marks, so its centre is a mean and needn't be a level. Weight in a distant band can pull a mark far out, and the centre too.", "Densities of states are of both spins, and are converged to about 5%, except beside narrow peaks and in dips. Those at the Fermi level are averaged over about 0.1 eV, so beside a steep edge they take in its tail.", "The rest of the states lies in shells that aren't named, such as most elements' outer s, or in no orbital, as between the atoms. Most metals' empty p shells aren't projected on, so their neighbours' counts and shares take in part of that weight."], "values": {"filled_shells": {"Ag 4d": {"electrons_per_atom": 9.8, "centre_eV": -3.9, "lower_mark_eV": -5.5, "upper_mark_eV": -2.5}, "S 3p": {"electrons_per_atom": 4.7, "centre_eV": -3.53, "lower_mark_eV": -6.1, "upper_mark_eV": -0.8}, "F 2p": {"electrons_per_atom": 5.7, "centre_eV": -4.86, "lower_mark_eV": -6.4, "upper_mark_eV": -2.5}}, "states_at_the_fermi_level_per_eV_per_atom": 0.14, "mean_states_per_eV_per_atom_in_ranges_from_the_fermi_level": {"−1.5 to 0 eV": 0.27, "−0.3 to 0 eV": 0.12, "0 to 0.3 eV": 0.15, "0 to 1.5 eV": 0.16}, "shares_at_the_fermi_level_percent": {"S 3p": 41, "Ag 4d": 19, "F 2p": 5, "the rest": 35}, "states_at_the_fermi_level_per_eV_per_atom_of_its_element": {"Ag 4d": 0.044, "S 3p": 0.46, "F 2p": 0.026}}, "structure": {"cell": {"a": 11.725, "b": 3.148, "c": 7.993, "beta": 117.08}, "sites": [["Ag", "2a", 0, 0, 0], ["Ag", "2a", 0.1312, 0, 0.6882], ["Ag", "2a", 0.2943, 0, 0.4968], ["Ag", "2a", 0.5712, 0, 0.3322], ["Ag", "2a", 0.7296, 0, 0.1588], ["S", "2a", 0.3166, 0, 0.9862], ["F", "2a", 0.4881, 0, 0.7549], ["F", "2a", 0.9484, 0, 0.4221]], "relaxed_in": "r²SCAN", "starting_structure": "a calculated one from the Alexandria database"}, "ground_state": {"method": "r²SCAN", "program": "our DFT code", "energy_above_hull_meV_per_atom": 62, "magnetic_order": "none"}, "notes_on_the_results": {"notes": ["Within 1.5 eV of the Fermi level the density of states, per eV and atom and averaged over about 0.1 eV, is highest (0.51) at −1.20 eV. Within 1.5 eV of the Fermi level it is lowest (0.094) at the upper end of that range."]}, "run_times": {"this_property": ["Our DFT code, r²SCAN single point with density of states (8 atoms, 12×12×12 k-mesh, 22×22×22 k-mesh for the density of states): 3.5 min on 16 vCPUs (AMD EPYC)."]}}